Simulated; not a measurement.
{"formula": "Ti2VNi9", "space_group": "P4/mmm", "property": "plasma frequency and Fermi velocity", "method": {"name": "r²SCAN", "program": "The DFT code and BoltzTraP2 26.3.1", "known_error": "In our tests on 28 metals, its plasma frequencies missed the measured ones by 13% in the median and were mostly too high, most of all in the magnets Fe and FeSn, at 1.7 and 2.6 times the measured."}, "notes": ["BoltzTraP2 interpolated the bands from 945 irreducible k-points. The sums over the Fermi surface are at 300 K, without spin–orbit coupling. The plasma frequency is Drude's, unscreened. All electrons are taken to have one mean free path λ, which isn't calculated. Correlations that make electrons heavier are left out.", "These are the figures of the magnetic order that is given, and can change much with that order.", "The remaining notes are on the crystal's structure and ground state.", "r²SCAN can give a metal moments that are too large, or that the real one lacks, and can choose the wrong order."], "caution": "The crystal's structure or ground state is in some doubt; see the notes after the results.", "structure": {"cell": {"a": 3.555, "c": 10.709}, "sites": [["Ti", "2g", 0, 0, 0.3322], ["V", "1a", 0, 0, 0], ["Ni", "1c", 0.5, 0.5, 0], ["Ni", "2e", 0, 0.5, 0.5], ["Ni", "2h", 0.5, 0.5, 0.3326], ["Ni", "4i", 0, 0.5, 0.1655]], "relaxed_in": "r²SCAN", "starting_structure": "a calculated one from the Alexandria database"}, "values": {"plasma_frequency_eV": 2.55, "rms_fermi_velocity_1e5_m_per_s": 2.97, "resistivity_times_mean_free_path_1e-16_ohm_m2": 28.2, "lowest_plasma_frequency_eV": 2.23, "highest_plasma_frequency_eV": 2.7, "resistivity_times_mean_free_path_along_best_axis_1e-16_ohm_m2": 24.0, "resistivity_times_mean_free_path_along_worst_axis_1e-16_ohm_m2": 43.7, "spin_polarisation_of_current_percent": 2}, "ground_state": {"method": "r²SCAN", "program": "dft", "energy_above_hull_meV_per_atom": 40, "magnetic_order": "ferromagnetic", "kind_of_order_is_decided_in_this_method": false}, "notes_on_the_results": {"notes": ["The plasma frequency is 2.70 eV in the ab plane and 2.23 along c, with a root mean square of 2.55.", "The resistivity times λ is 24.0 × 10⁻¹⁶ Ω m² in the ab plane and 43.7 along c, with a harmonic mean of 28.2.", "The mean plasma frequency is 1.82 eV for the majority spin and 1.79 eV for the minority spin, which add in squares. In these sums the two spins have 0.29 and 0.03 states per eV and atom, with root-mean-square velocities of 2.22 and 7.12 × 10⁵ m/s. With one relaxation time, the current's spin polarisation is 2%, in favour of the majority spin.", "The remaining notes are on the crystal's structure and ground state.", "Another structure of this formula, one from the Materials Project in space group P-6m2, lies 21 meV per atom below the crystal.", "The magnetic order is undecided, since the lowest states are too close to rank with confidence."]}, "run_times": {"this_property": ["r²SCAN single point with band energies, 9 runs (12 atoms, 768 k-points, spin-polarised): from 16 s (bands at 355 k-points) to 63 s (bands at 320 k-points) on 16 vCPUs, summing to 6.6 min.", "BoltzTraP2, band interpolation and Boltzmann transport, 4 runs (12 atoms, 20 bands): from 9 s (60 irreducible k-points) to 22 s (162 irreducible k-points) on 4 vCPUs (AMD EPYC), summing to 69 s.", "Together these used 1.8 vCPU-hours."]}}